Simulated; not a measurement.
{"formula": "BaIr2Ga2", "space_group": "I4/mmm", "property": "optical response and colour of a metal", "method": {"name": "r²SCAN", "program": "dft", "known_error": "In our tests on 21 metals, its reflectance near 633 nm missed the measured one by 4 percentage points in the median, but by 19 to 28 in copper, TiN and AuAl₂, and in an earlier test by 38 in VN."}, "notes": ["The spectrum is that of independent particles, without local fields or spin–orbit coupling. The free electrons' damping isn't calculated, but taken as 0.1 eV. The transitions between bands are smeared by 0.1 eV, and their lifetimes, which would smooth peaks and dips, are left out.", "A reflectance is a flat surface's at normal incidence, and the colour is that of its mirror reflection in daylight. They and ε are means over polarisations. The film is free-standing and has that mean ε, and the sunlight is AM1.5G. The sphere is far smaller than the wavelength, and a value for a range is a mean over photon energy. The dip is the lowest clear local minimum from 390 to 750 nm, and its place is only rough.", "The lowest plasmon is taken as the first energy at which ε₁ rises through zero with an ε₂ under 2, or under 5 if that zero is sharp. The strongest peak of energy loss can lie far higher. Over 8 eV ε₁ often grazes zero, so the plasmon can be many eV wide, and another zero could have counted. Its energy hasn't been tested against measurement."], "caution": "The crystal's structure or ground state is in some doubt; see the notes after the results.", "structure": {"cell": {"a": 4.402, "c": 10.609}, "sites": [["Ba", "2a", 0, 0, 0], ["Ir", "4d", 0, 0.5, 0.25], ["Ga", "4e", 0, 0, 0.3579]], "relaxed_in": "r²SCAN", "starting_structure": "a calculated one from the Alexandria database"}, "values": {"unscreened_plasma_energy_of_free_electrons_eV": 2.66, "least_unscreened_plasma_energy_over_polarisations_eV": 2.45, "polarisation_of_plasmon_and_onset": "across c", "lowest_plasmon_eV": 12.29, "interband_onset_eV": null, "reflectance_percent": {"450 nm": 47, "550 nm": 52, "633 nm": 48, "650 nm": 48}, "permittivity_at_633_nm": {"ε1": 3.6, "ε2": 20}, "dip_in_reflectance": {"wavelength_nm": 470, "reflectance_percent": 45}, "interband_ε2": {"0.5 eV": 19, "0.75 eV": 26, "1 eV": 36, "1.25 eV": 36, "1.5 eV": 25, "2 eV": 21, "3 eV": 11, "5 eV": 6.5}, "colour_CIELAB": {"L*": 76, "a*": -3, "b*": 3, "C*": 4}, "sunlight_absorbed_by_an_opaque_piece_percent": 45, "daylight_through_a_10_nm_film_percent": 25, "width_of_hyperbolic_range_eV": 0.0, "absorption_of_a_small_sphere_in_water_um2_per_um3": {"400 to 700 nm": 17, "700 to 1350 nm": 5.5}, "mean_interband_ε2_from_800_to_2500_nm": 30}, "ground_state": {"method": "r²SCAN", "program": "dft", "energy_above_hull_meV_per_atom": 69, "magnetic_order": "none"}, "notes_on_the_results": {"notes": ["The free electrons' plasma energy is 2.66 eV (2.8 across c and 2.5 along c). The plasmon is given for light polarised across c, where the crystal conducts best. That polarisation's ε₁ first rises through zero at 0.48 eV, but with an ε₂ of 12 that is too damped to count as a plasmon. The lowest zero that is sharp, or has little loss, is the plasmon at 12.29 eV.", "Up to 8 eV, the mean ε₂ of the transitions between bands has a local peak of 38 at 1.1 eV. For light polarised across c, the ε₂ of the transitions between bands is already over 1 at 0.3 eV, the lowest energy that is looked at, so no onset is given. A clear window, in which it stays under 1 just above the plasmon, is looked for only where the plasmon lies under 5 eV.", "At 633 nm, by axis, ε is 5.5 + 28i across c and −0.05 + 5.1i along c. Depending on the polarisation, it reflects 56% across c and 31% along c, a contrast of 25 points.", "Between 0.5 and 5 eV, a small sphere of it in water absorbs with its most prominent peak at 1.78 eV, where its cross-section for each volume is 18 μm² per μm³ and ε is −3.3 + 4.8i for the polarisation that absorbs most. By 5 eV that cross-section has risen further, to 66. The sphere's plasmon needs ε₁ near −3.5 and a small ε₂.", "From 2.11 eV to 5.26 eV, ε₁ is negative for one polarisation and positive for another, and that is the widest of several such stretches. But to count as hyperbolic it has to be larger in size than ε₂ in both, and no such range is 0.05 eV wide. Within that stretch it comes nearest at 3.21 eV, where ε is −4.0 + 8.6i across c and 3.5 + 7.5i along c.", "The remaining notes are on the crystal's structure and ground state.", "The crystal lies 69 meV per atom above another structure of this formula, one from OQMD in space group Fddd."]}, "run_times": {"this_property": ["r²SCAN single point with independent-particle optics (5 atoms, 576 k-points, 81 bands, k·p interpolation between the k-points): 32 s on 4 vCPUs (Intel Xeon)."]}}